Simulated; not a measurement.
{"formula": "RbCaVBr6", "space_group": "P312", "property": "magnetocrystalline anisotropy and orbital moments", "method": {"name": "r²SCAN with spin–orbit coupling, in the projected form, by second variation", "program": "dft", "known_error": "Our tests hardly cover such a crystal, and so don't give its error. r²SCAN has no unique form for spins that can tilt. On 60 random magnets with small cells, in the DFT code but with older PAW data and coarser k-meshes, the spin–orbit part in its multicollinear form, which we trust less, differed from the projected form's by a median of 21%, and had the other sign for 6. In the projected form, second variation came within 10% of self-consistent runs for 56 of the 58 of those that had both."}, "notes": ["These values belong to the calculated collinear order, which may well not be the real one, and another order would have others.", "None of the insulators with first-row d³ or high-spin d⁵ ions that we set against measurement had a measured anisotropy over 0.3 meV per magnetic atom. Where the calculated one was larger, PBE and r²SCAN have differed by as much as a factor of two or three.", "The anisotropy is for 0 K, and includes the dipolar energy. We haven't tested the orbital moments against measurements.", "The remaining notes are on the crystal's structure and ground state.", "In our tests on five chlorides and bromides, the gap in r²SCAN with a U was up to 1.5 eV too narrow.", "r²SCAN+U+rVV10 can choose the wrong magnetic order, or give one to a crystal that really has none."], "caution": "Some of these results are doubtful; see the notes after them.", "structure": {"cell": {"a": 7.074, "c": 7.314}, "sites": [["Rb", "1a", 0, 0, 0], ["Ca", "1d", "1/3", "2/3", 0.5], ["V", "1f", "2/3", "1/3", 0.5], ["Br", "6l", 0.3795, 0.0332, 0.705]], "relaxed_in": "r²SCAN+U+rVV10 (U = 1 eV on V)", "starting_structure": "a calculated one from the Alexandria database"}, "values": {"anisotropy_constant_MJ_per_m3": -0.18, "anisotropy_energy_meV_per_magnetic_atom": -0.37, "easy_plane_at_right_angles_to": "c", "direction_is_clear_of_the_known_error": null, "spin_magnetisation_T": 0.07, "orbital_moments_μB": {"spins along c": {"V": 0.009}, "spins along [1 −1 0]": {"V": -0.032}}}, "ground_state": {"method": "r²SCAN+U+rVV10", "program": "dft", "energy_above_hull_meV_per_atom": 48, "magnetic_order": "ferromagnetic", "kind_of_order_is_decided_in_this_method": false}, "notes_on_the_results": {"notes": ["These values may be far off, even in sign, since it is an insulator whose V has 2 of one spin's d orbitals, and none of the other's, over 80% full.", "Spin–orbit coupling is added to the collinear state by second variation. In r²SCAN the spin moments within atomic spheres are V 1.83 μB. This calculation leaves out the U, so its moments and gap differ from the ground state's. Without spin–orbit coupling, and on a rough k-mesh, the gap is about 0.9 eV.", "The spins come out lying in the plane at right angles to c. Along c they cost 0.365 meV per magnetic atom more, so K = −0.185 MJ/m³.", "In meV per magnetic atom, the energy along [1 −1 0] less that along c is made of −0.364 from spin–orbit coupling in second variation and −0.001 from the dipolar fields between the atoms (without a sample's shape). Half the change in each element's spin–orbit energy is Rb +0.000, Ca +0.000, V −0.224, Br −0.127. That splits what two elements cause together equally between them, and would add up to the first part if second order were exact.", "Orbital moments are means over a site's atoms, projected on orthogonalised (Löwdin) atomic orbitals, in second variation, and positive where parallel to the atom's spin.", "The anisotropy field 2|K|/M would be 6.3 T, but no field, magnetic hardness or energy product is given as a value where μ₀M is under 0.2 T.", "The dipolar part is summed over the spin density of the run without spin–orbit coupling. It leaves out each atom's field on itself, taking an atom to be all the points that lie nearest to it. With touching spheres as the atoms, it would be −0.002 meV per magnetic atom, in place of −0.001.", "In its projected form, r²SCAN sees the spin density only along the direction that is being tested, so a tilt of the spins away from that direction has no exchange field.", "The finest k-mesh has 512 points, with a smearing of 0.05 eV. The directions are compared by their free energies at that smearing. The PAW data and the cutoff, of 429 eV, are the defaults of the DFT code.", "The remaining notes are on the crystal's structure and ground state.", "The magnetic order is undecided, since the lowest states are too close to rank with confidence. The spins lie 7.1 Å or more apart and hardly couple, so they would be paramagnetic at all but the lowest temperatures.", "The gap depends on the order: in r²SCAN+U+rVV10 and on the same k-points, another state, with opposed spins and no net moment, has a gap that is 0.06 eV wider."]}, "run_times": {"this_property": ["r²SCAN single point (9 atoms, 4×4×4 k-mesh, spin-polarised): 19 s on 4 vCPUs (Intel Xeon).", "NumPy and SciPy, dipolar sum over the spin density: 8 s on 4 vCPUs (Intel Xeon).", "r²SCAN single point with force-theorem magnetic anisotropy, continued from the converged state (9 atoms, 4×4×4 k-mesh, 8×8×8 k-mesh for the non-self-consistent bands, spin-polarised): 1.8 min on 4 vCPUs (Intel Xeon).", "Together these used 9.1 vCPU-minutes."]}}